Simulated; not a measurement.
{"formula": "TlMo6S8", "space_group": "R-3", "property": "surface energy and work function", "of": {"face": "(1 0 -1 1)", "termination": "half a plane of Tl, with S at 0.82 Å beneath it as cut"}, "method": {"name": "r²SCAN on a slab", "program": "dft", "known_error": "In our r²SCAN tests, work functions were 0.2 eV too low on average and up to 0.7 (37 faces of 16 crystals), and five elements' mean surface energies within 21% of measurement; compounds' are untested."}, "notes": ["The slab was started in the crystal's magnetic order, and no other was tried at the face.", "The surface stress is rough: in our test on one face of a metal, it went from 0.8 to 1.9 N/m with the mesh and the thickness.", "The cut leaves half of one plane on each side, and a face that ends in a whole plane can have very different values.", "The cut breaks 9.0 Tl–S (2.91 to 3.26 Å) and 4.5 Mo–S (2.59 Å) bonds per nm², for the two new faces together.", "The slab is bare and stoichiometric. A learned potential (PET-OMat) chose its cut and starting positions, from which r²SCAN relaxed it. A reconstruction may have been missed, and no other thickness was tried.", "The values leave out spin–orbit coupling."], "caution": "Some of these results are doubtful; see the notes after them.", "values": {"surface_energy_J_per_m2": 0.34, "work_function_eV": 4.73, "tensile_surface_stress_averaged_over_directions_N_per_m": 0.3, "outer_atoms_move_out_from_slab_middle_A": {"Tl": -0.07}}, "structure": {"cell": {"a": 9.325, "c": 11.71}, "sites": [["Tl", "3a", 0, 0, 0], ["Mo", "18f", 0.0084, 0.1684, 0.4041], ["S", "6c", 0, 0, 0.2483], ["S", "18f", 0.018, 0.3719, 0.2494]], "relaxed_in": "r²SCAN", "starting_structure": "a calculated one from the Materials Project", "slab": {"atoms": 60, "thickness_A": 13.3, "surface_cell": {"a": 9.33, "b": 9.48, "gamma": 90.0}}}, "ground_state": {"method": "r²SCAN", "program": "dft", "energy_above_hull_meV_per_atom": 35, "magnetic_order": "none"}, "notes_on_the_results": {"notes": ["The atoms of so soft a crystal can stay where the learned potential left them, with forces under the limit, so the outer atoms' moves are unsure.", "Another cut of this face gives 0.36 J/m², as the mean of its two sides."]}, "run_times": {"this_property": ["The learned potential PET-OMat, first guess at the structure, which DFT may not use (15 atoms): 11 s on 4 vCPUs (AMD EPYC).", "The learned potential PET-OMat, screening and relaxations of candidate slabs, 4 runs: from 98 s (at most 96 atoms, 1 face) to 5.0 min (at most 96 atoms, 15 faces) on 16 vCPUs (AMD EPYC), summing to 11 min.", "r²SCAN relaxation in a fixed cell, 5 runs (spin-polarised, cell with vacuum): from 9.0 min (45 atoms, 24 k-points, 13 steps) to 17 min (30 atoms, 36 k-points, 12 steps) on 16 vCPUs (Intel Xeon), summing to 66 min.", "r²SCAN single point, 9 runs: from 49 s (15 atoms, 810 k-points) to 7.0 min (30 atoms, 360 k-points, spin-polarised) on 16 vCPUs (Intel Xeon), summing to 34 min.", "Together these used 30 vCPU-hours.", "These runs were for 4 cuts of its faces together."]}}